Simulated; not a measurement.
{"formula": "YSc2Mg3", "space_group": "P4/mmm", "property": "magnetic ground state among collinear orders", "method": {"name": "r²SCAN", "program": "dft", "known_error": "On metals with no moment on V to Ni or in an f shell in our tests, it told rightly whether a magnet has a net moment or is an antiferromagnet in 4 of 7, gave moments to 7 of 18 that have no magnetic order, and made weak magnets' moments several times too large. Its competing phases and elements may have used any of our builds. Put on one zero, their energies agreed within 0.13 meV per atom in nine of ten, but about one magnetic run in fifty ended in another state."}, "notes": ["The moments are spins alone, and a site's is that within a sphere whose radius is about 0.4 of its atom's shortest bond.", "The polarisation is averaged over about 0.1 eV."], "caution": "Some of these results are doubtful; see the notes after them.", "values": {"magnetic_order": "ferrimagnetic", "kind_of_order_is_decided_in_this_method": false, "net_moment_μB_per_formula_unit": 0.3, "magnetisation_T": 0.023, "site_moments_μB": {"Y": 0.06, "Sc": [0.25, -0.15]}, "spin_polarisation_at_fermi_level_percent": 3, "list_of_orders": [{"order": "parallel spins (0.1 μB on Sc)", "energy_meV_per_magnetic_atom": -1.3}, {"order": "the ground state's order (spins opposed in half of the Sc–Sc pairs at 3.67 Å and all at 7.52 Å)", "energy_meV_per_magnetic_atom": -1.2}, {"order": "spins opposed in half of the Sc–Sc pairs at 3.67 Å and none at 7.52 Å", "energy_meV_per_magnetic_atom": -0.2}, {"order": "parallel spins", "energy_meV_per_magnetic_atom": 0}]}, "structure": {"cell": {"a": 3.67, "c": 11.039}, "sites": [["Y", "1a", 0, 0, 0], ["Sc", "2g", 0, 0, 0.3405], ["Mg", "1d", 0.5, 0.5, 0.5], ["Mg", "2h", 0.5, 0.5, 0.1836]], "relaxed_in": "r²SCAN", "starting_structure": "a calculated one from the Alexandria database"}, "ground_state": {"method": "r²SCAN", "program": "dft", "energy_above_hull_meV_per_atom": 10}, "notes_on_the_results": {"notes": ["By their coarse meshes of k-points, the list's energies can be several meV off.", "The magnetic order is undecided, since the lowest states are too close to rank with confidence. The values are for one of them. Spins are parallel out to 3.52 Å, and opposed in half of the Sc–Sc pairs at 3.67 Å and in half at 5.09 Å. DFT often gives a metal weak moments that the real one lacks, so this one's may not be real.", "This is the lowest state found from 13 collinear starts. The list's distances and energies, per Sc, are from rougher runs with fewer k-points, on the structure relaxed from parallel spins. With the full k-points, and relaxed only where that promised a gain, this state lies 3.0 meV per Sc below the state that is the list's zero. Relaxing this order promised next to no gain, so its structure is the one to which the parallel start relaxed. The list leaves out the state without moments, which lies at +1.3."]}}